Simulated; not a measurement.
{"property": "core-level binding energies and their shifts (XPS)", "surface": "bare θ-TaN(0001), ending in Ta", "species": "AcOH (acetic acid), after a reaction on the surface. It is split into C2H3O (bonded to the surface's Ta), O (bonded to the surface's Ta) and H (bonded to the surface's Ta). Within the adsorbate 1 C–O and 1 O–H bonds opened.", "structure_from": "r²SCAN+rVV10 in our DFT code relaxed it, after a search with a learned potential. That search was for the whole adsorbate and met this product on the way, so other products may lie lower, and the barrier to it wasn't calculated. In that functional it lies at -7.56 eV from the clean slab and the free adsorbate.", "series": ["Core levels of the products of the adsorption of the carboxylic acids, RCOOH, on bare θ-TaN(0001), ending in Ta, changing the group R"], "slab": "The slab was cut from the bulk crystal, with 7 atomic layers, and Ta outermost on both sides. The lowest 3 are held at the bulk's places. Here its cell has 48 Ta, 36 N, 2 C, 2 O and 4 H in all, on 0.89 nm², which makes 1.12 of the added species per nm². θ-TaN has the structure of WC, and isn't the usual hexagonal phase, ε. Barrier films are mostly cubic or amorphous. The clean face is metastable, as a rearranged form of a slab of 84 atoms lies about 2.9 eV lower in r²SCAN+rVV10.", "definition": "A binding energy is the energy that takes one electron out of that atom's core shell, with the other electrons relaxed and the nuclei held, as in the main line of an X-ray photoelectron spectrum (XPS). It counts from the Fermi level. For a shift from a gas, the clean face's work function is added. A shift is this line less the other, so that a positive one is a higher binding energy. Its initial-state part is the change in the depth of the shell's Kohn–Sham level without a hole, and its final-state part is the rest, which is negative where the hole is better screened. Satellites, multiplets and vibrations are left out.", "method": "Plane-wave PAW DFT in VASP 6.6.1, in r²SCAN, RPBE and PBEsol, all on that one structure, with a cutoff of 450 eV, real-space projectors, Gaussian smearing of 0.15 eV, a shifted 3×3 mesh, and the Coulomb kernel cut off across the vacuum. The PAW files are Ta_pv, N_GW, C, O and H. Each energy is the difference of two self-consistent total energies, with and without the hole (ΔSCF). The hole is spherical and has no spin, and the rest of the core is frozen. The runs have no spin. The electron goes to the Fermi level. Our own classical correction, for a charge and its mirror image with the calculated dipole, takes out the repulsion of the hole's periodic images. Charges are Bader's, from critic2, and count the hole's own. They're only a rough guide to a shift, since a hole makes its atom's basin swell, and the border between two atoms of one element moves easily. So a species' gain of Bader electrons overstates what the hole draws from the slab, most of all where its atom is bonded to the surface. A bond here is a distance within about 0.4 Å of the sum of two covalent radii.", "scale": "The calculation gives only differences, so each functional is made to match one measured line of each element, which no shift depends on: O 1s at 539.9 eV in H2O gas (as given by Ozaki et al., 2016); C 1s at 290.84 eV in CH4 gas (as given by Wang and Chong, 2025); Ta 4f7/2 at 21.6 eV from the Fermi level in tantalum (as given by the X-Ray Data Booklet); N 1s at 405.52 eV in NH3 gas (as given by Jana and Herbert, 2023).", "known_errors": "Our lab check was on faces of metals, clean and with atoms or small molecules. r²SCAN missed 19 measured shifts of the substrate's own top atoms by 0.07 eV on average, or 20% of their mean size (RPBE by 0.06 eV and PBEsol by 0.06 eV), and by 0.1 at most, and had the right sign in 15 of the 15 of 0.2 eV or more. It missed 34 binding energies by 0.20 eV on average, or 0.05% (RPBE by 0.26 eV and PBEsol by 0.27 eV), and by 0.7 at most. In a change of those from one species or surface to another it missed by 0.29 eV, or 23% of the changes' mean size. That met our own marks. It had no case like this one, with such a species on this sort of substrate, so these values' errors may be larger. The scale of Ta is set in a metallic crystal, and carries over to other materials less well. On such scales r²SCAN's binding energies of gases were off from measurements by -0.1 to +0.1 eV for Sn, -1.2 to -0.3 eV for Ti, -1.1 to -0.3 eV for Cr, +0.3 to +0.4 eV for Fe and +0.2 to +0.9 eV for Co (at most 0.3%), and no other element was tested. A distance between such a line and another element's has that error too, and shifts between like compounds should be surer. On the molecules by which we chose the PAW files, r²SCAN's shifts differed on average from those of all-electron PySCF, whose whole core relaxes, by 0.03 eV for O (2%; 8 molecules; 0.05 eV in the final-state part alone), 0.05 eV for C (1%; 10 molecules; 0.03 eV in the final-state part alone), 0.19 eV for Ta (6%; 3 molecules; 0.07 eV in the final-state part alone) and 0.04 eV for N (1%; 8 molecules; 0.02 eV in the final-state part alone). In tests on Al, Cu or Ru, a line moved by 0.02 eV on average and 0.07 at most with the holes twice as far apart, at the same coverage (6 holes, in PBEsol); by 0.01 eV on average and 0.02 at most with a finer k-mesh (6 holes, in PBEsol); by 0.04 eV on average and 0.14 at most with a cutoff of 600 eV and exact projectors (6 holes, in r²SCAN). At the top of a tall species the holes' distance moved one by 0.11 eV. No thicker slab of a metal was tested. No shift of a surface species from a free molecule was checked against measurements, and such a one also has the error of the face's vacuum level. The lines are for this coverage, and include the field of the species in the other cells. In three PBEsol tests outside metals, a quarter of the coverage moved a line by 0.14 to 0.37 eV, or 14 to 27% of the species' change to the vacuum level. A line also depends on its structure: bonds 0.02 Å shorter moved one molecule's Hf 4f by 0.22 eV.", "not_calculated": "The lines of 1 further sort of atom in or beside the species.", "substrate": {"about": "Its own lines are of a hole in a supercell of 128 atoms of the bulk crystal, at the slab's calculated lattice. The scales' crystals have lattices of their own, so even a pure metal's line can differ a little from the one that sets its scale.", "binding_energy_eV": {"Ta 4f7/2": {"r²SCAN": 23.52, "RPBE": 23.37, "PBEsol": 23.3}, "N 1s": {"r²SCAN": 397.9, "RPBE": 398.02, "PBEsol": 398.23}}, "clean_face's_work_function_eV": {"r²SCAN": 5.14, "RPBE": 4.93, "PBEsol": 5.16}, "work_function_with_the_species_in_r²SCAN_eV": 4.49}, "lines": [{"line": "O 1s", "atom": "O1", "which_is": "O, bonded to 3 Ta of the surface", "atoms_like_it_with_itself": 1, "bond_lengths_ang": {"surface Ta": [2.04, 2.05, 2.09]}, "height_over_the_clean_face's_outermost_heavy_atom_ang": 1.2, "binding_energy_eV": {"r²SCAN": 530.46, "RPBE": 530.56, "PBEsol": 530.77}, "shifts": [{"from": "free AcOH's O bonded to C", "eV": {"r²SCAN": -2.58, "RPBE": -2.6, "PBEsol": -2.33}, "initial-state_part_in_r²SCAN_eV": 1.65, "final-state_part_in_r²SCAN_eV": -4.23}], "in_r²SCAN": {"bader_charge_without_and_with_the_hole_e": [-1.21], "species'_gain_of_bader_electrons_with_the_hole": 0.6, "correction_for_the_hole's_images_already_included_eV": 0.0}}, {"line": "C 1s", "atom": "C2", "which_is": "C in C2H3O, bonded to O and C, and to 3 Ta of the surface", "atoms_like_it_with_itself": 1, "bond_lengths_ang": {"O": [1.44], "C": [1.5], "surface Ta": [2.25, 2.25, 2.36]}, "height_over_the_clean_face's_outermost_heavy_atom_ang": 1.5, "binding_energy_eV": {"r²SCAN": 284.87, "RPBE": 284.95, "PBEsol": 285.17}, "shifts": [{"from": "free AcOH's C bonded to 2 O and C", "eV": {"r²SCAN": -5.25, "RPBE": -5.08, "PBEsol": -4.84}, "initial-state_part_in_r²SCAN_eV": -0.62, "final-state_part_in_r²SCAN_eV": -4.63}], "in_r²SCAN": {"bader_charge_without_and_with_the_hole_e": [-0.31, -0.8], "species'_gain_of_bader_electrons_with_the_hole": 0.85, "correction_for_the_hole's_images_already_included_eV": -0.01}}, {"line": "O 1s", "atom": "O3", "which_is": "O in C2H3O, bonded to C, and to 3 Ta of the surface", "atoms_like_it_with_itself": 1, "bond_lengths_ang": {"C": [1.44], "surface Ta": [2.2, 2.22, 2.25]}, "height_over_the_clean_face's_outermost_heavy_atom_ang": 1.4, "binding_energy_eV": {"r²SCAN": 532.27, "RPBE": 532.29, "PBEsol": 532.47}, "shifts": [{"from": "free AcOH's O bonded to C", "eV": {"RPBE": -0.87, "PBEsol": -0.63}, "initial-state_part_in_r²SCAN_eV": 3.46, "final-state_part_in_r²SCAN_eV": -4.24}], "in_r²SCAN": {"bader_charge_without_and_with_the_hole_e": [-1.2, -0.77], "species'_gain_of_bader_electrons_with_the_hole": 0.66, "correction_for_the_hole's_images_already_included_eV": 0.0}}, {"line": "C 1s", "atom": "C4", "which_is": "C in C2H3O, bonded to 3 H and C", "atoms_like_it_with_itself": 1, "bond_lengths_ang": {"H": [1.09, 1.09, 1.09], "C": [1.5]}, "height_over_the_clean_face's_outermost_heavy_atom_ang": 2.9, "binding_energy_eV": {"r²SCAN": 284.71, "RPBE": 284.78, "PBEsol": 284.75}, "shifts": [{"from": "free AcOH's C bonded to 3 H and C", "eV": {"r²SCAN": -1.72, "RPBE": -1.78, "PBEsol": -1.66}, "initial-state_part_in_r²SCAN_eV": 0.79, "final-state_part_in_r²SCAN_eV": -2.51}], "in_r²SCAN": {"bader_charge_without_and_with_the_hole_e": [0.01, -1.09], "species'_gain_of_bader_electrons_with_the_hole": 0.55, "correction_for_the_hole's_images_already_included_eV": -0.1}}, {"line": "Ta 4f7/2", "atom": "Ta5", "which_is": "surface Ta bonded to H and 3 N, and to O and C of the species", "atoms_like_it_with_itself": 1, "bond_lengths_ang": {"H": [2.02], "N": [2.22, 2.22, 2.28], "species O": [2.25], "species C": [2.25]}, "height_over_the_clean_face's_outermost_heavy_atom_ang": 0.0, "binding_energy_eV": {"r²SCAN": 23.04, "RPBE": 22.99, "PBEsol": 22.97}, "shifts": [{"from": "the substrate's own line", "eV": {"r²SCAN": -0.49, "RPBE": -0.38, "PBEsol": -0.34}, "initial-state_part_in_r²SCAN_eV": -0.1, "final-state_part_in_r²SCAN_eV": -0.39}], "in_r²SCAN": {"bader_charge_without_and_with_the_hole_e": [1.31], "correction_for_the_hole's_images_already_included_eV": 0.0}}, {"line": "Ta 4f7/2", "atom": "Ta6", "which_is": "surface Ta bonded to H and 3 N", "atoms_like_it_with_itself": 1, "bond_lengths_ang": {"H": [2.01], "N": [2.23, 2.23, 2.24]}, "height_over_the_clean_face's_outermost_heavy_atom_ang": 0.0, "binding_energy_eV": {"r²SCAN": 22.73, "RPBE": 22.68, "PBEsol": 22.66}, "shifts": [{"from": "the substrate's own line", "eV": {"r²SCAN": -0.8, "RPBE": -0.69, "PBEsol": -0.64}, "initial-state_part_in_r²SCAN_eV": -0.37, "final-state_part_in_r²SCAN_eV": -0.43}], "in_r²SCAN": {"bader_charge_without_and_with_the_hole_e": [0.96, 0.27], "correction_for_the_hole's_images_already_included_eV": 0.0}}, {"line": "Ta 4f7/2", "atom": "Ta7", "which_is": "surface Ta bonded to H and 3 N, and to O of the species", "atoms_like_it_with_itself": 1, "bond_lengths_ang": {"H": [2.09], "N": [2.23, 2.23, 2.26], "species O": [2.05]}, "height_over_the_clean_face's_outermost_heavy_atom_ang": 0.0, "binding_energy_eV": {"r²SCAN": 23.14, "RPBE": 23.06, "PBEsol": 23.04}, "shifts": [{"from": "the substrate's own line", "eV": {"r²SCAN": -0.38, "RPBE": -0.3, "PBEsol": -0.26}, "initial-state_part_in_r²SCAN_eV": -0.02, "final-state_part_in_r²SCAN_eV": -0.36}], "in_r²SCAN": {"bader_charge_without_and_with_the_hole_e": [1.33, 0.75], "correction_for_the_hole's_images_already_included_eV": 0.0}}, {"line": "Ta 4f7/2", "atom": "Ta8", "which_is": "surface Ta bonded to 3 N, and to O and C of the species", "atoms_like_it_with_itself": 1, "bond_lengths_ang": {"N": [2.22, 2.26, 2.26], "species O": [2.22], "species C": [2.25]}, "height_over_the_clean_face's_outermost_heavy_atom_ang": 0.0, "binding_energy_eV": {"r²SCAN": 22.86, "RPBE": 22.81, "PBEsol": 22.8}, "shifts": [{"from": "the substrate's own line", "eV": {"r²SCAN": -0.67, "RPBE": -0.56, "PBEsol": -0.5}, "initial-state_part_in_r²SCAN_eV": -0.27, "final-state_part_in_r²SCAN_eV": -0.4}], "in_r²SCAN": {"bader_charge_without_and_with_the_hole_e": [1.08, 0.51], "correction_for_the_hole's_images_already_included_eV": 0.0}}, {"line": "Ta 4f7/2", "atom": "Ta9", "which_is": "surface Ta bonded to 3 N, and to O and C of the species", "atoms_like_it_with_itself": 1, "bond_lengths_ang": {"N": [2.22, 2.26, 2.27], "species O": [2.09], "species C": [2.36]}, "height_over_the_clean_face's_outermost_heavy_atom_ang": 0.0, "binding_energy_eV": {"r²SCAN": 23.3, "RPBE": 23.22, "PBEsol": 23.2}, "shifts": [{"from": "the substrate's own line", "eV": {"r²SCAN": -0.23, "RPBE": -0.15, "PBEsol": -0.1}, "initial-state_part_in_r²SCAN_eV": 0.16, "final-state_part_in_r²SCAN_eV": -0.39}], "in_r²SCAN": {"bader_charge_without_and_with_the_hole_e": [1.42, 0.85], "correction_for_the_hole's_images_already_included_eV": 0.0}}], "agreement_of_the_functionals": {"shifts_whose_sign_they_agree_on": 9, "shifts_whose_sign_they_disagree_on": 0, "their_mean_span": "0.19 eV, or 14% of the shifts' mean size"}, "clean_face's_top_atoms'_binding_energies_in_r²SCAN_eV": ["Ta bonded to 3 N, 0.0 Å deep: 22.60", "Ta bonded to 6 N, 2.9 Å deep: 23.29"], "structure": {"about": "In Å, with z along the outward normal. The atoms with lines are numbered, and the rest of the species and the slab's nearest atoms follow.", "cell_ang": [[10.15, 0.0, 0.0], [-5.075, 8.79, 0.0], [0.0, 0.0, 23.0]], "atoms": ["O1 0.00 0.00 0.00", "C2 2.63 1.63 0.31", "O3 3.39 2.85 0.25", "C4 2.34 1.25 1.74", "Ta5 1.69 3.00 -1.20", "Ta6 4.23 -4.36 -1.20", "Ta7 -0.83 1.44 -1.19", "Ta8 4.30 1.43 -1.19", "Ta9 1.73 0.03 -1.17", "H 3.27 1.09 2.28", "H 1.76 0.33 1.78", "H 1.77 2.04 2.23", "H 5.08 -5.79 -0.08", "Ta -0.81 -1.47 -1.17", "Ta 4.20 4.33 -1.16", "N 0.01 2.94 -2.65", "N 2.56 1.46 -2.64", "N 2.57 4.41 -2.67", "N 5.11 0.00 -2.67", "N 5.08 -2.91 -2.66", "N -2.50 1.47 -2.67", "N 2.55 -4.38 -2.66", "N 0.01 -0.01 -2.65", "N 2.55 -1.46 -2.65", "N 5.10 2.94 -2.66", "Ta 6.77 0.01 -1.21", "Ta 1.71 2.93 -4.06", "Ta 4.25 -4.38 -4.07", "Ta -0.82 1.47 -4.07", "Ta 4.25 1.47 -4.07", "Ta 1.70 -2.97 -1.20", "Ta -3.32 2.92 -1.21", "Ta 1.71 0.01 -4.06", "Ta 4.23 -1.46 -1.21", "Ta 1.69 5.92 -1.21"]}, "run_times": ["the ground state of a slab in VASP, in PBEsol and then RPBE and then r²SCAN (92 atoms): 1,357 s on 16 vCPUs (Intel Xeon).", "a core hole of a slab in VASP, in PBEsol and then RPBE and then r²SCAN, 9 runs (92 atoms): 1,333 to 2,040 s each on 16 vCPUs (AMD EPYC, Intel Xeon)."]}